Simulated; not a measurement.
{"formula": "K2Na2IrO4", "space_group": "P2_1/c", "property": "electric field gradients and quadrupole couplings", "method": {"name": "r²SCAN", "program": "dft", "known_error": "These runs use the DFT code's usual PAW data, as the ground state did."}, "notes": ["The gradients are for atoms at rest. Vzz is the tensor's principal value of largest size. A coupling is the size of eQVzz/h, for the isotope's tabulated quadrupole moment Q (Stone, IAEA, INDC(NDS)-0833, 2021). A site's number counts its element's sites in the structure's order.", "Spin–orbit coupling is left out, which can move the gradients at and beside Ir. In our tests it moved some heavy elements' by next to nothing, and Bi's in Bi₂Se₃ by over half.", "The gradients are those of the magnetic state, whose order, uneven filling of the orbitals or slight distortion can give a site a gradient or an asymmetry that the structure's symmetry forbids. Where it makes a site's atoms differ, the largest is given. An NQR line leaves out the hyperfine field of that order, which would split it.", "The gradient at Ir depends on how its open d shell is filled, which spin–orbit coupling, left out here, can change. In our tests on four salts of Fe with nearly degenerate d orbitals, the splittings were mostly 1.6 to 3 times too large.", "The remaining notes are on the crystal's structure and ground state.", "With spin–orbit coupling a gap in r²SCAN is usually too narrow, so it needn't be nearer the real one than the gap without.", "The magnetic orders were compared without spin–orbit coupling, which is strong on Ir, and can change which is lowest.", "r²SCAN can choose the wrong magnetic order, or give one to a crystal that really has none."], "caution": "Some of these results are doubtful; see the notes after them.", "structure": {"cell": {"a": 5.986, "b": 11.111, "c": 9.306, "beta": 112.91}, "sites": [["K", "4e", 0.1548, 0.133, 0.2789], ["K", "4e", 0.1657, 0.6377, 0.0027], ["Na", "4e", 0.0668, 0.1081, 0.9069], ["Na", "4e", 0.4313, 0.6128, 0.405], ["Ir", "4e", 0.4862, 0.13, 0.7297], ["O", "4e", 0.2168, 0.0346, 0.7243], ["O", "4e", 0.2415, 0.7248, 0.7603], ["O", "4e", 0.2789, 0.2314, 0.5671], ["O", "4e", 0.2983, 0.5348, 0.5994]], "relaxed_in": "r²SCAN", "starting_structure": "a calculated one from the Materials Project"}, "values": {"sites": {"K1": {"Vzz_1e21_V_per_m2": -2.06, "asymmetry": 0.82, "isotope": "39K", "quadrupole_coupling_size_MHz": 3.0, "highest_NQR_line_MHz": 1.66}, "K2": {"Vzz_1e21_V_per_m2": -2.5, "asymmetry": 0.37, "isotope": "39K", "quadrupole_coupling_size_MHz": 3.65, "highest_NQR_line_MHz": 1.86}, "Na1": {"Vzz_1e21_V_per_m2": -0.98, "asymmetry": 0.55, "isotope": "23Na", "quadrupole_coupling_size_MHz": 2.46, "highest_NQR_line_MHz": 1.29}, "Na2": {"Vzz_1e21_V_per_m2": -1.41, "asymmetry": 0.29, "isotope": "23Na", "quadrupole_coupling_size_MHz": 3.54, "highest_NQR_line_MHz": 1.79}, "Ir": {"Vzz_1e21_V_per_m2": 53.0, "asymmetry": 0.07, "Vzz_axis": "at 89° to its shortest bond (to O)", "isotope": "191Ir", "quadrupole_coupling_size_MHz": 1045, "highest_NQR_line_MHz": 523}, "O1": {"Vzz_1e21_V_per_m2": -6.58, "asymmetry": 0.29, "isotope": "17O", "quadrupole_coupling_size_MHz": 4.07, "highest_NQR_line_MHz": 1.2}, "O2": {"Vzz_1e21_V_per_m2": -7.05, "asymmetry": 0.33, "isotope": "17O", "quadrupole_coupling_size_MHz": 4.36, "highest_NQR_line_MHz": 1.28}, "O3": {"Vzz_1e21_V_per_m2": -6.87, "asymmetry": 0.2, "isotope": "17O", "quadrupole_coupling_size_MHz": 4.25, "highest_NQR_line_MHz": 1.27}, "O4": {"Vzz_1e21_V_per_m2": -7.26, "asymmetry": 0.24, "isotope": "17O", "quadrupole_coupling_size_MHz": 4.49, "highest_NQR_line_MHz": 1.33}}}, "ground_state": {"method": "r²SCAN", "program": "dft", "energy_above_hull_meV_per_atom": 0, "magnetic_order": "antiferromagnetic"}, "notes_on_the_results": {"notes": ["Among the atoms of Ir, Vzz lies along 2 different directions.", "By Löwdin's projections in the DFT code, Ir's d orbitals hold 6.99 electrons, and dxy + dx²−y² − (dxz + dyz)/2 − dz² is −0.77, with z along the axis of Vzz. These counts move charge from anions to cations, so they compare only between sites with like neighbours, and to about 0.03 electron. A positive imbalance makes Vzz more positive, but uneven p orbitals, which aren't counted, often outweigh it.", "The gradient at Ir is less sure than the known error says.", "Where the asymmetry is near 1, Vzz's sign and axis say little.", "The remaining notes are on the crystal's structure and ground state.", "The ground state's band edges weren't searched for again with spin–orbit coupling, so its gap with that may be too wide.", "Without a U, the gap in r²SCAN of a compound with moments on an open d shell can be several times too narrow."]}, "run_times": {"this_property": ["r²SCAN single point with electric field gradients (72 atoms, 40 k-points, spin-polarised): 70 s on 16 vCPUs (Intel Xeon).", "r²SCAN single point (72 atoms, 40 k-points, spin-polarised): 2.9 min on 16 vCPUs (AMD EPYC).", "Together these used 66 vCPU-minutes."]}}